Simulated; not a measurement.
{"formula": "BaHBr", "space_group": "P4/nmm", "property": "infrared spectrum", "method": {"name": "r²SCAN+rVV10, from the harmonic vibrations at Γ and the Born charges, with the response to a field in r²SCAN", "program": "dft", "known_error": "In our tests of r²SCAN on 200 measured infrared and Raman lines of 41 crystals, half of the frequencies were within 1.6% and nine in ten within 7%, soft ones worst, but no intensity was compared with a measurement."}, "notes": ["By symmetry, the optical modes are 2A1g + B1g + 3Eg, seen in Raman spectra alone; and 2A2u + 2Eu, seen in infrared spectra alone.", "Only a few kinds of bond are examined in naming a mode's motion, so it may also stretch others.", "The lines are at their harmonic, transverse frequencies. Stability away from Γ wasn't calculated. Intensities are areas, averaged over directions and for a mole of the formula as it's written. A relative one has the largest as 100, and is null where symmetry forbids the line. Brackets give the direction of the field that is absorbed. Only the main shares of the kinetic energy are given.", "The remaining notes are on the crystal's structure and ground state.", "The gap in r²SCAN+rVV10 is typically 20 to 30% too narrow, by our tests."], "values": {"infrared_active_lines": 4, "strongest_line_cm-1": 731, "its_intensity_km_per_mol": 2381, "total_intensity_km_per_mol": 3498, "highest_polar_longitudinal_frequency_cm-1": 970, "lines": [{"frequency_cm-1": 73, "symmetry": "Eg", "relative_intensity": null, "raman_active": true, "kinetic_energy": "Ba 62%, Br 38%"}, {"frequency_cm-1": 94, "symmetry": "A2u (∥ c)", "relative_intensity": 2, "raman_active": false, "kinetic_energy": "Br 63%, Ba 37%"}, {"frequency_cm-1": 96, "symmetry": "A1g", "relative_intensity": null, "raman_active": true, "kinetic_energy": "Ba 51%, Br 49%"}, {"frequency_cm-1": 101, "symmetry": "Eu (⊥ c)", "relative_intensity": 4, "raman_active": false, "kinetic_energy": "Br 63%, Ba 37%"}, {"frequency_cm-1": 112, "symmetry": "A1g", "relative_intensity": null, "raman_active": true, "kinetic_energy": "Br 51%, Ba 49%"}, {"frequency_cm-1": 112, "symmetry": "Eg", "relative_intensity": null, "raman_active": true, "kinetic_energy": "Br 62%, Ba 38%"}, {"frequency_cm-1": 731, "symmetry": "Eu (⊥ c)", "relative_intensity": 100, "raman_active": false, "kinetic_energy": "H 99%", "motion": "stretches Ba–H"}, {"frequency_cm-1": 770, "symmetry": "B1g", "relative_intensity": null, "raman_active": true, "kinetic_energy": "H 100%", "motion": "stretches Ba–H"}, {"frequency_cm-1": 783, "symmetry": "Eg", "relative_intensity": null, "raman_active": true, "kinetic_energy": "H 100%", "motion": "stretches Ba–H"}, {"frequency_cm-1": 873, "symmetry": "A2u (∥ c)", "relative_intensity": 41, "raman_active": false, "kinetic_energy": "H 100%", "motion": "stretches Ba–H"}]}, "structure": {"origin_choice": 2, "cell": {"a": 4.52, "c": 7.32}, "sites": [["Ba", "2c", 0.25, 0.25, 0.1943], ["H", "2a", 0.75, 0.25, 0], ["Br", "2c", 0.25, 0.25, 0.6568]], "relaxed_in": "r²SCAN+rVV10", "starting_structure": "a measured one from the Crystallography Open Database"}, "ground_state": {"method": "r²SCAN+rVV10", "program": "dft", "energy_above_hull_meV_per_atom": 0, "magnetic_order": "none"}, "notes_on_the_results": {"notes": ["The Born charges, as means over directions and each element's atoms, are 2.41 for Ba, −1.07 for H and −1.35 for Br."]}, "run_times": {"this_property": ["r²SCAN+rVV10 finite-difference Γ-point phonons with their ground state (6 atoms, 64 k-points): 23 s on 4 vCPUs (AMD EPYC 9R45).", "r²SCAN DFPT permittivity and Born charges with their ground state (6 atoms, 64 k-points, further k-points of its own for the field's response): 10 s on 4 vCPUs (AMD EPYC).", "Together these used 2.2 vCPU-minutes."]}}